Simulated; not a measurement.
{"formula": "CuAl5Se8", "space_group": "C2", "property": "piezoelectric response", "method": {"name": "r²SCAN, from the Berry phases and stresses of strained cells, the Born charges and the vibrations at Γ, at 0 K", "program": "dft", "known_error": "In our tests of r²SCAN on three crystals like wurtzite, d₃₃ was 2 to 20% from the measured one, and a soft crystal's coefficients, or those whose electrons' and atoms' parts largely cancel, can be much further off."}, "notes": ["The coefficients are the independent ones of one domain, in Voigt's notation, with x along a and y in the plane of a and b. e is for a held strain, and d for a free crystal. Both change sign in the inverted crystal.", "The remaining notes are on the crystal's structure and ground state.", "r²SCAN puts Cu's and Ag's filled d levels too high, so such a compound's gap is typically 0.6 to 1.1 eV too narrow, and can close."], "caution": "Some of these results are doubtful; see the notes after them.", "values": {"largest_longitudinal_e_C_per_m2": 0.09, "largest_longitudinal_d_pC_per_N": 1.2, "largest_shear_d_pC_per_N": 2.2, "size_of_hydrostatic_d_pC_per_N": 0.2, "largest_longitudinal_g_mV_m_per_N": 15.6, "largest_thickness_coupling_k2_percent": 0.1, "largest_shear_thickness_coupling_k2_percent": 0.2, "largest_clamped_film_e31f_C_per_m2": 0.1, "largest_harvesting_figure_GPa": 0.12, "e_C_per_m2": {"e14": 0.01, "e16": 0.06, "e21": 0.08, "e22": -0.03, "e23": -0.08, "e25": -0.01, "e34": -0.07, "e36": 0.01}, "d_pC_per_N": {"d14": 0.4, "d16": 1.6, "d21": 1.3, "d22": -0.8, "d23": -0.8, "d25": -0.4, "d34": -1.7, "d36": 0.2}, "elastic_constants_GPa": {"C11": 87.1, "C12": 35.5, "C13": 11.7, "C22": 70.1, "C23": 35.1, "C33": 87.3, "C44": 37.6, "C55": 17.0, "C66": 38.0, "C15": 0.4, "C25": 0.0, "C35": -0.2, "C46": 0.3}}, "structure": {"cell": {"a": 7.825, "b": 10.919, "c": 7.829, "beta": 90.22}, "sites": [["Cu", "2a", 0, 0, 0], ["Al", "2a", 0, 0.5138, 0], ["Al", "2b", 0, 0.502, 0.5], ["Al", "2b", 0, 0.9884, 0.5], ["Al", "4c", 0.2379, 0.7514, 0.2439], ["Se", "4c", 0.0023, 0.3729, 0.2481], ["Se", "4c", 0.0131, 0.8698, 0.7503], ["Se", "4c", 0.2462, 0.1287, 0.4942], ["Se", "4c", 0.2479, 0.1322, 0.0074]], "relaxed_in": "r²SCAN", "starting_structure": "a guess, made by putting other elements into another crystal's structure, and relaxing or resizing it with learned potentials"}, "ground_state": {"method": "r²SCAN", "program": "dft", "energy_above_hull_meV_per_atom": 0, "magnetic_order": "none"}, "notes_on_the_results": {"notes": ["The longitudinal e is largest in size along (x, y, z) = (−0.03, 0.63, 0.78), at −0.09 C/m². Of that, +0.55 comes from the electrons with the atoms held, and −0.64 from the atoms' shifts.", "A plate's most nearly longitudinal thickness vibration has a coupling k² of up to 0.1%, with the plate's normal along (x, y, z) = (−0.04, 0.64, 0.77). Along it, the static permittivity with the cell held is 8.4, and the stiffness against stretching is 95 GPa. A shear thickness vibration's k² is up to 0.2%, with the normal along (x, y, z) = (−0.54, 0.70, 0.47). Its motion is along (x, y, z) = (0.66, 0.05, 0.75), with an e of 0.07 C/m² in size and a stiffness at zero field of 37.7 GPa. The static permittivity along that normal is 8.5.", "In a film that its substrate holds in the plane, the transverse coefficient e₃₁,f, which is the charge on its faces for a stretch in the plane, is up to 0.10 C/m² in size, with the film's normal along b. With that normal, e₃₁,f is +0.10 C/m² for a stretch along (x, y, z) = (1.00, 0.00, −0.04), against −0.06 for one across that. Of the +0.10, −0.50 comes from the electrons with the atoms held, and +0.60 from the atoms' shifts, to which the vibration at 298 cm⁻¹ (75% Al and 25% Se, by kinetic energy) gives +0.41. The harvesting figure e₃₁,f²/ε is up to 0.12 GPa, with the normal along b, where the film's relative permittivity is 8.8.", "In size, the largest longitudinal d is 1.2 pC/N, along (x, y, z) = (0.00, 0.69, 0.72). The largest voltage coefficient g of a plate with electrodes on its faces, which is d over the free crystal's permittivity, both along its normal, is 15.6 mV m/N, along (x, y, z) = (0.00, 0.68, 0.73). The largest shear coefficient of any cut is 2.2 pC/N in size, with the field along b, and the shear in the plane normal to the field. The hydrostatic coefficient, which is the polarisation that an equal pressure on all sides gives, is 0.2 pC/N in size. For a field along the polar axis, in whichever sense gives the larger result, the least of the three principal strain coefficients is −0.8 pC/N. That is no further from zero than its error of 0.8 pC/N, so its sign isn't settled.", "No total e here reaches 0.1 C/m², and two programs' values can differ by 0.02 C/m², so e and the figures that follow from it are rough."]}, "run_times": {"this_property": ["r²SCAN DFPT Γ-point phonons, permittivity and Born charges with their ground state (14 atoms, 48 k-points, further k-points of its own for the field's response): 2.6 min on 16 vCPUs (Intel Xeon).", "r²SCAN single point with Berry-phase polarisation, 9 runs (14 atoms, 5×5×5 k-mesh): 21 to 44 s each on 16 vCPUs (Intel Xeon), summing to 4.3 min.", "Together these used 1.9 vCPU-hours."]}}